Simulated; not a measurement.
{"formula": "BaTiSe3", "space_group": "P6_3/mmc", "property": "surface energy and work function", "of": {"face": "(1 0 -1 1)", "terminations": ["half a plane of Se, with Ti at 0.34 Å beneath it as cut", "half a plane of Se, with BaSe at 1.43 Å beneath it as cut"]}, "method": {"name": "r²SCAN+rVV10 on a slab", "program": "dft", "known_error": "In our r²SCAN tests, work functions were 0.2 eV too low on average and up to 0.7 (37 faces of 16 crystals), and five elements' mean surface energies within 21% of measurement; compounds' are untested."}, "notes": ["The surface stress is rough: in our test on one face of a metal, it went from 0.8 to 1.9 N/m with the mesh and the thickness.", "The cut leaves half of one plane on each side, and a face that ends in a whole plane can have very different values.", "The cut breaks 16.6 Ba–Se (3.51 to 3.61 Å), 5.0 Ti–Se (2.55 Å) and 1.7 Ti–Ti (3.00 Å) bonds per nm², for the two new faces together.", "The slab's two sides differ, so its energy and stress are their means, and any pair of numbers is in the order of the terminations.", "The slab is bare and stoichiometric. A learned potential (PET-OMat) chose its cut and starting positions, from which r²SCAN+rVV10 relaxed it, with its middle held. A reconstruction may have been missed, and no other thickness was tried."], "caution": "Some of these results are doubtful; see the notes after them.", "values": {"mean_surface_energy_J_per_m2": 0.51, "work_function_eV": [6.18, 5.13], "mean_tensile_surface_stress_averaged_over_directions_N_per_m": 0.8, "outer_atoms_move_out_from_slab_middle_A": [{"Se": 0.43}, {"Se": -0.26}]}, "structure": {"cell": {"a": 7.028, "c": 6.008}, "sites": [["Ba", "2c", "1/3", "2/3", 0.25], ["Ti", "2a", 0, 0, 0], ["Se", "6h", 0.8306, 0.6612, 0.25]], "relaxed_in": "r²SCAN+rVV10", "starting_structure": "a calculated one from the Materials Project", "slab": {"atoms": 30, "thickness_A": 12.8, "surface_cell": {"a": 7.03, "b": 9.25, "gamma": 67.7}}}, "ground_state": {"method": "r²SCAN+rVV10", "program": "dft", "energy_above_hull_meV_per_atom": 5, "magnetic_order": "none"}, "notes_on_the_results": {"notes": ["Relaxing moves Se atoms by up to 1.9 Å, so the values are of a face that has rearranged, and may no longer end as it was cut.", "Another cut of this face gives 0.55 J/m², as the mean of its two sides."]}, "run_times": {"this_property": ["The learned potential PET-OMat, first guess at the structure, which DFT may not use (10 atoms): 10 s on 4 vCPUs (AMD EPYC).", "The learned potential PET-OMat, screening and relaxations of candidate slabs, 4 runs (at most 112 atoms): from 53 s (1 face) to 6.0 min (12 faces) on 16 vCPUs, summing to 9.4 min.", "r²SCAN+rVV10 relaxation in a fixed cell, 4 runs (cell with vacuum): from 41 s (30 atoms, 18 k-points, 5 steps) to 2.1 min (30 atoms, 24 k-points, 7 steps) on 16 vCPUs (AMD EPYC), summing to 6.0 min.", "r²SCAN+rVV10 single point, 8 runs: from 20 s (10 atoms, 855 k-points) to 2.1 min (30 atoms, 64 k-points, cell with vacuum) on 16 vCPUs, summing to 7.6 min.", "r²SCAN+rVV10 single point with band energies (30 atoms, 64 k-points, bands at 15 k-points, cell with vacuum): 96 s on 16 vCPUs (AMD EPYC).", "Together these used 6.6 vCPU-hours.", "These runs were for 4 cuts of its faces together."]}}